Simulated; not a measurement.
{"subject": "A step of wet etching: the Ga–As bond of Ga(OH)₂(H₂O)–AsH₂, attacked in water by H₂O₂, as an oxidant, with 6 further water molecules", "context": "The cluster is a free molecule that stands for one site of GaAs, with no lattice to hold it. A metal starts with at most four neighbours here, fewer than it has in many solids, and so may react far more easily than its film. Its levels include its uptake of water, which is taken to be fast, so they aren't like for like with a nonmetal's. It can take up only the case's own few waters, which it shares with any second metal, so it may still have too few. The etchant is met in peroxide baths. Clusters and etchants are crossed systematically, so this needn't be a workable etch, and one step's rate isn't a film's etch rate.", "cluster_smiles": "[OH][Ga:1]([OH])(<-[OH2])[AsH2:2]", "etchant_smiles": "[OH:3][OH:4]", "numbered_atoms": "1 is the centre, 2 leaves it, and 3 or an atom like it attacks, and parts from 4. Protons on N, O, S and halogens are free to move, so the names are of the starting forms.", "total_charge": 0, "method": {"search": "A learned potential (OrbMol-v2), with a correction for the solvent that we fitted to DFT, searched at random for the complexes, intermediates and saddles, with protons passing directly or by way of the other molecules. It kept only paths on which the named etchant breaks the named bond, though a water may bind the centre too, and which leave the cluster's other bonds whole. So an attack by another of the molecules, on another bond or on a capping group may be faster. Most of that search ran on a quicker network that we taught to copy the potential, which then refined the lowest. A second search tried more of the waters on each metal, and other ways of sharing them and their protons, at the minima and saddles of the likelier paths, and a third did so again at those that then seemed to decide the barrier. DFT converged those that seemed clearly lower, and ωB97M-V chose among them. B3LYP-D4 binds each of a metal's ligands about 10 kJ/mol more weakly than ωB97M-V. That, and its liking for H₃O⁺, were then allowed for in choosing those forms, the paths and the side wells. All structures are closed shells, so no path by way of radicals, or of the solid's own electrons and holes, was searched.", "structures_and_vibrations": "B3LYP-D4 in PySCF, in a C-PCM continuum of water with SMD's radii (but at least 2 Å for metals), then converged the lowest candidates, followed each saddle downhill to both its ends by relaxations in short steps, and gave the vibrations, by differences of its forces. Its basis is def2-SVP on H to F, and def2-TZVP on heavier atoms without the main groups' f functions, with diffuse functions on N, chalcogens and halogens. Every structure, vibration and energy here is from DFT or beyond. ", "energies": "Final energies are single points by PySCF, in the def2-TZVPD basis with density fitting, in SMD's continuum of water at 25 °C, with SMD18's radii for Br and I and at least 2 Å for each metal. Elements past Kr have def2's scalar-relativistic core potentials, and there is no other relativity, no spin–orbit coupling and no counterpoise correction. The second continuum is C-PCM, with 1.2 times the van der Waals radii (1.32 Å for H, and at least 2.4 Å for metals) and no surface tensions. The values in a vacuum are on the same structures. There most ions with two or more negative charges don't bind their last electrons, which only the basis holds in. CCSD(T) is a composite estimate of its basis limit in a vacuum, with ωB97M-V's solvation energy added: Hartree–Fock in quadruple zeta, MP2's correlation extrapolated from triple and quadruple zeta (both by PySCF), and Psi4's DLPNO-CCSD(T) less its local MP2 in triple zeta, with its normal cut-offs, but for a tight one on pairs and looser ones on triples. The bases are jun-cc-pV(n+d)Z for H, B to F and Al to Cl, cc-pwCVnZ for the d block, and aug-cc-pwCVnZ less its highest diffuse shell for the heavier p block, with core potentials from Cu on. The d block's outer cores and the heavier p block's d shells are correlated, and other cores are frozen. On 14 small reactions of ours, the local approximation was 0.014 eV (0.6% of their mean size) from canonical CCSD(T) on average, and at most 0.04 eV (3%), and bound every complex a little too weakly.", "charges_and_bond_orders": "Charges, Wiberg's bond orders (both in intrinsic atomic orbitals) and frontier levels are ωB97M-V's in SMD. Atoms are numbered by their lines in that point's own structure, and angles are in degrees.", "free_energies": "A free energy adds to each method's energy the zero-point and thermal terms of a rigid rotor and harmonic oscillator, with Grimme's free-rotor entropy for soft modes, at 1 mol/L. Each state is the lowest arrangement that was found for it, with no symmetry number or entropy of conformers, so values are for one bond. Changes of conformer and of hydrogen bonds, the moves of protons away from an intermediate's centre or within the reactants' and products' complexes, and a metal's uptake of water are all taken to be fast.", "barriers_and_rates": "The barrier is the largest rise in free energy along the path, from the separate reactants, their complex, or any intermediate that is reached before that rise's top. B3LYP-D4, with estimated thermal terms, judges which minima off the path are so reached. But where such a minimum seemed deep enough to raise the barrier, and its way in lay within about 30 kJ/mol of that top, ωB97M-V at 25 °C settles it for all methods. Every method's barrier is along the path that is lowest by ωB97M-V, which needn't be its own lowest. Rates are Eyring's, with no tunnelling or recrossing. The continuum is that of pure water at 25 °C at every temperature, which is a rough stand-in for a hot or concentrated bath, and its own entropy is counted in the energy. Bringing molecules together costs a gas's entropy here, so a barrier from the separate reactants probably grows too fast with temperature, by roughly 15 kJ/mol in 100 K, and these rates give no reliable activation energy."}, "known_errors": "These calculations missed their check against measurements, in every method. On 31 measured rates of molecules in water, ωB97M-V's barriers are 13 kJ/mol (17%) off on average, which is over a hundredfold in rate. It orders 49 of 53 clearly different pairs of molecules' rates rightly, but its differences are about as far off as the measured ones are large. Against 19 etch rates of Si, Ge and their compounds, each taken as one site's barrier, it's 27 kJ/mol (30%) off, and orders only 16 of 21 clear pairs rightly, so it doesn't predict selectivities. Its 22 activation energies are 30 kJ/mol (51%) too low on average. No molecule tested an oxidation, fluoride's attack on Si, or any bond of Si or Ge but Si–O, and nothing tested HfO₂, ZrO₂, a low-k film or any III–V compound but AlN. For metals, ωB97M-V's barriers are 15 kJ/mol (29%) too low on average for eight exchanges on dissolved Al and Ga. Against nine etch rates of metals' oxides they are 44 (54%) too low, and order only 8 of 14 clear pairs rightly. In our oxidations by peroxides, ωB97M-V is on average 14 kJ/mol (about 12% of the barrier) above CCSD(T) at 100 highest saddles whose O–O is over 1.7 Å, by up to 49, but on average level with it at 292 shorter ones. So a barrier with a long O–O is probably too high, and its choice between two mechanisms with unlike O–O lengths is unreliable. The products' complex is the lowest oxidised form that was found, which may lie further steps beyond the last saddle. In our own tests, three new searches in place of the one, with an earlier and less thorough way of following them up, moved 102 barriers by 4 kJ/mol (6%) on average, 13 of them by over 10, and by at most 26. Converging and vibrating the structures again in a triple-zeta basis on every atom moved 21 smaller cases' barriers by 1.2 kJ/mol (1.4%) on average, and by at most 4. The forces leave out the grid's response. Adding it, on a finer grid, moved 34 structures' free energies by 0.3 kJ/mol on average (0.4% of a typical barrier), and by at most 3.", "separate_reactants": {"about": "The zero of every level is the cluster alone at 1 mol/L, and the etchant together with its waters at 1 mol/L, each in the continuum. Its metal has taken up no more water there, so the other levels include any that it then binds.", "cluster": {"centre": "Ga2", "centre's_charge": 1.08, "centre's_neighbours": [{"atoms": "Ga2–As5", "group": "AsH₂, which leaves", "length_ang": 2.428, "bond_order": 0.95, "charge": -0.14}, {"atoms": "Ga2–O1", "group": "OH", "length_ang": 1.856, "bond_order": 0.68, "charge": -0.94, "hydrogen_bonds_accepted": 0, "angle_from_the_leaving_atom": 122}, {"atoms": "Ga2–O3", "group": "OH₂", "length_ang": 2.097, "bond_order": 0.33, "charge": -0.68, "hydrogen_bonds_accepted": 0, "angle_from_the_leaving_atom": 106}, {"atoms": "Ga2–O4", "group": "OH", "length_ang": 1.854, "bond_order": 0.68, "charge": -0.94, "hydrogen_bonds_accepted": 0, "angle_from_the_leaving_atom": 123}], "highest_filled_eV": -8.891, "lowest_empty_eV": 0.555}, "etchant_with_its_waters": {"molecules": "H₂O₂ + 6 H₂O", "highest_filled_eV": -10.468}}, "mechanism": "oxidation in several steps", "lowest_path_found": [{"point": "the reactants' complex", "molecules": "AsGaH₆O₃ + H₂O₂ + 6 H₂O", "free_energy_at_25_C_kJ_per_mol": {"ωB97M-V": -8.7, "PBE0-D3(BJ)": -18.7, "r²SCAN-D4": -21.4, "LC-ωPBE-D3(BJ)": -11.3, "ωB97M-V in C-PCM": -16.2}, "energy_without_thermal_terms_by_ωB97M-V_kJ_per_mol": -76.5, "centre": "Ga2", "centre's_charge": 1.07, "centre's_neighbours": [{"atoms": "Ga2–As5", "group": "AsH₂, which leaves", "length_ang": 2.427, "bond_order": 0.97, "charge": -0.12}, {"atoms": "Ga2–O1", "group": "OH", "length_ang": 1.884, "bond_order": 0.6, "charge": -0.84, "hydrogen_bonds_accepted": 2, "angle_from_the_leaving_atom": 118}, {"atoms": "Ga2–O3", "group": "OH₂", "length_ang": 1.962, "bond_order": 0.46, "charge": -0.72, "hydrogen_bonds_accepted": 0, "angle_from_the_leaving_atom": 111}, {"atoms": "Ga2–O4", "group": "OH", "length_ang": 1.894, "bond_order": 0.58, "charge": -0.84, "hydrogen_bonds_accepted": 2, "angle_from_the_leaving_atom": 119}]}, {"point": "saddle 1", "what": "Between the two ends of its descents, Ga2–O7 forms, Ga2–O4 breaks, H21 moves from O7 to O12 and H30 moves from O12 to O10.", "unstable_mode_per_cm": "584i", "that_mode_mostly_changes": ["O12–H30", "O10–H30"], "free_energy_at_25_C_kJ_per_mol": {"ωB97M-V": 40.8, "PBE0-D3(BJ)": 32.1, "r²SCAN-D4": 18.9, "LC-ωPBE-D3(BJ)": 39.1, "ωB97M-V in C-PCM": 37.5}, "energy_without_thermal_terms_by_ωB97M-V_kJ_per_mol": -19.1, "centre": "Ga2", "centre's_charge": 1.0, "centre's_neighbours": [{"atoms": "Ga2–As5", "group": "AsH₂, which leaves", "length_ang": 2.436, "bond_order": 0.94, "charge": -0.15}, {"atoms": "Ga2–O1", "group": "OH", "length_ang": 1.918, "bond_order": 0.54, "charge": -0.83, "hydrogen_bonds_accepted": 2, "angle_from_the_leaving_atom": 114}, {"atoms": "Ga2–O3", "group": "OH", "length_ang": 1.883, "bond_order": 0.63, "charge": -0.92, "hydrogen_bonds_accepted": 1, "angle_from_the_leaving_atom": 134}, {"atoms": "Ga2–O4", "group": "OH₂", "length_ang": 2.565, "bond_order": 0.17, "charge": -0.76, "hydrogen_bonds_accepted": 0, "angle_from_the_leaving_atom": 88}, {"atoms": "Ga2–O7", "group": "O(O)", "length_ang": 1.996, "bond_order": 0.46, "charge": -0.53, "hydrogen_bonds_accepted": 1, "angle_from_the_leaving_atom": 99}], "other_changing_bonds": [{"atoms": "O7–H21", "length_ang": 1.545, "bond_order": 0.18}, {"atoms": "O10–H30", "length_ang": 1.176, "bond_order": 0.46}, {"atoms": "O12–H21", "length_ang": 1.025, "bond_order": 0.66}, {"atoms": "O12–H30", "length_ang": 1.248, "bond_order": 0.39}]}, {"point": "intermediate 1", "what": "an intermediate with the bond whole, and a new group other than water on the metal", "molecules": "AsGaH₆O₄ + 7 H₂O", "free_energy_at_25_C_kJ_per_mol": {"ωB97M-V": -4.5, "PBE0-D3(BJ)": -12.6, "r²SCAN-D4": -18.6, "LC-ωPBE-D3(BJ)": -4.5, "ωB97M-V in C-PCM": -8.2}, "energy_without_thermal_terms_by_ωB97M-V_kJ_per_mol": -75.3, "centre": "Ga2", "centre's_charge": 1.05, "centre's_neighbours": [{"atoms": "Ga2–As5", "group": "AsH₂, which leaves", "length_ang": 2.418, "bond_order": 0.99, "charge": -0.1}, {"atoms": "Ga2–O1", "group": "OH", "length_ang": 1.878, "bond_order": 0.62, "charge": -0.84, "hydrogen_bonds_accepted": 2, "angle_from_the_leaving_atom": 121}, {"atoms": "Ga2–O3", "group": "OH₂", "length_ang": 1.96, "bond_order": 0.46, "charge": -0.72, "hydrogen_bonds_accepted": 0, "angle_from_the_leaving_atom": 116}, {"atoms": "Ga2–O7", "group": "O(O)", "length_ang": 1.929, "bond_order": 0.52, "charge": -0.5, "hydrogen_bonds_accepted": 2, "angle_from_the_leaving_atom": 116}]}, {"point": "saddle 2", "what": "Between the two ends of its descents, As5–O6 forms, Ga2–As5 breaks, O6–O7 breaks and H14 moves from O1 to O7.", "unstable_mode_per_cm": "500i", "that_mode_mostly_changes": ["O6–O7", "As5–O6"], "free_energy_at_25_C_kJ_per_mol": {"ωB97M-V": 108.1, "PBE0-D3(BJ)": 80.4, "r²SCAN-D4": 33.3, "LC-ωPBE-D3(BJ)": 130.2, "ωB97M-V in C-PCM": 99.6}, "energy_without_thermal_terms_by_ωB97M-V_kJ_per_mol": 38.8, "centre": "Ga2", "centre's_charge": 1.13, "centre's_neighbours": [{"atoms": "Ga2–As5", "group": "AsH₂, which leaves", "length_ang": 2.587, "bond_order": 0.65, "charge": -0.11}, {"atoms": "Ga2–O1", "group": "OH₂", "length_ang": 2.054, "bond_order": 0.37, "charge": -0.7, "hydrogen_bonds_accepted": 1, "angle_from_the_leaving_atom": 159}, {"atoms": "Ga2–O3", "group": "OH", "length_ang": 1.865, "bond_order": 0.65, "charge": -0.87, "hydrogen_bonds_accepted": 1, "angle_from_the_leaving_atom": 103}, {"atoms": "Ga2–O4", "group": "OH₂", "length_ang": 1.973, "bond_order": 0.43, "charge": -0.72, "hydrogen_bonds_accepted": 0, "angle_from_the_leaving_atom": 95}, {"atoms": "Ga2–O6", "group": "O(O)", "length_ang": 1.887, "bond_order": 0.57, "charge": -0.55, "hydrogen_bonds_accepted": 1, "angle_from_the_leaving_atom": 74}], "other_changing_bonds": [{"atoms": "As5–O6", "length_ang": 2.736, "bond_order": 0.25}, {"atoms": "O6–O7", "length_ang": 1.777, "bond_order": 0.7}]}, {"point": "the products' complex", "molecules": "AsGaH₆O₄ + 7 H₂O", "free_energy_at_25_C_kJ_per_mol": {"ωB97M-V": -317.8, "PBE0-D3(BJ)": -313.8, "r²SCAN-D4": -323.0, "LC-ωPBE-D3(BJ)": -322.9, "ωB97M-V in C-PCM": -311.6}, "energy_without_thermal_terms_by_ωB97M-V_kJ_per_mol": -380.6, "centre": "Ga2", "centre's_charge": 1.34, "centre's_neighbours": [{"atoms": "Ga2–As5", "group": "AsH₂(O), which leaves", "length_ang": 3.225, "bond_order": 0.04, "charge": 0.58}, {"atoms": "Ga2–O1", "group": "OH", "length_ang": 1.841, "bond_order": 0.69, "charge": -0.89, "hydrogen_bonds_accepted": 1}, {"atoms": "Ga2–O3", "group": "OH", "length_ang": 1.844, "bond_order": 0.68, "charge": -0.88, "hydrogen_bonds_accepted": 1}, {"atoms": "Ga2–O4", "group": "OH₂", "length_ang": 1.936, "bond_order": 0.47, "charge": -0.72, "hydrogen_bonds_accepted": 0}, {"atoms": "Ga2–O7", "group": "O(As)", "length_ang": 1.856, "bond_order": 0.61, "charge": -0.89, "hydrogen_bonds_accepted": 2}], "imaginary_modes_counted_as_real_per_cm": ["26i"]}], "barrier": {"at_25_C_kJ_per_mol": {"ωB97M-V": 116.8, "PBE0-D3(BJ)": 99.1, "r²SCAN-D4": 54.7, "LC-ωPBE-D3(BJ)": 141.4, "ωB97M-V in C-PCM": 115.8}, "range_over_the_methods_kJ_per_mol": 86.7, "that_range_as_percent_of_ωB97M-V's_barrier": 74, "by_ωB97M-V_it_runs": "from the reactants' complex to saddle 2", "its_parts_by_ωB97M-V_kJ_per_mol": {"energy_in_a_vacuum": 97.9, "the_continuum": 17.4, "zero_point_energy": -3.8, "thermal_enthalpy": -2.7, "minus_T_times_entropy": 8.0}, "the_same_rise_by_the_structures'_B3LYP-D4_kJ_per_mol": 91.5}, "rates": [{"celsius": 25, "barrier_by_ωB97M-V_kJ_per_mol": 116.8, "log10_of_the_rate_per_second_with_1_mol_per_L_of_etchant": {"ωB97M-V": -7.7, "PBE0-D3(BJ)": -4.6, "r²SCAN-D4": 3.2, "LC-ωPBE-D3(BJ)": -12.0, "ωB97M-V in C-PCM": -7.5}}, {"celsius": 80, "barrier_by_ωB97M-V_kJ_per_mol": 120.6, "log10_of_the_rate_per_second_with_1_mol_per_L_of_etchant": {"ωB97M-V": -5.0, "PBE0-D3(BJ)": -1.9, "r²SCAN-D4": 4.7, "LC-ωPBE-D3(BJ)": -8.2, "ωB97M-V in C-PCM": -4.4}}], "another_path": {"mechanism": "oxidation in one step", "points": ["the reactants' complex", {"point": "saddle 3", "what": "Between the two ends of its descents, Ga2–O7 forms, As5–O7 forms, Ga2–As5 breaks, O6–O7 breaks, H15 moves from O3 to O9 and H25 moves from O9 to O6.", "unstable_mode_per_cm": "487i", "that_mode_mostly_changes": ["O6–O7", "As5–O7"], "free_energy_at_25_C_kJ_per_mol": {"ωB97M-V": 125.5, "PBE0-D3(BJ)": 92.0, "r²SCAN-D4": 35.9, "LC-ωPBE-D3(BJ)": 152.2, "ωB97M-V in C-PCM": 119.4}, "energy_without_thermal_terms_by_ωB97M-V_kJ_per_mol": 62.0, "centre": "Ga2", "centre's_charge": 1.09, "centre's_neighbours": [{"atoms": "Ga2–As5", "group": "AsH₂, which leaves", "length_ang": 2.552, "bond_order": 0.68, "charge": 0.0}, {"atoms": "Ga2–O1", "group": "OH", "length_ang": 1.858, "bond_order": 0.66, "charge": -0.88, "hydrogen_bonds_accepted": 1, "angle_from_the_leaving_atom": 115}, {"atoms": "Ga2–O3", "group": "OH", "length_ang": 1.879, "bond_order": 0.6, "charge": -0.86, "hydrogen_bonds_accepted": 2, "angle_from_the_leaving_atom": 128}, {"atoms": "Ga2–O4", "group": "OH₂", "length_ang": 2.078, "bond_order": 0.36, "charge": -0.71, "hydrogen_bonds_accepted": 0, "angle_from_the_leaving_atom": 90}, {"atoms": "Ga2–O7", "group": "OH(O)", "length_ang": 2.039, "bond_order": 0.38, "charge": -0.44, "hydrogen_bonds_accepted": 0, "angle_from_the_leaving_atom": 71}], "other_changing_bonds": [{"atoms": "As5–O7", "length_ang": 2.704, "bond_order": 0.26}, {"atoms": "O6–O7", "length_ang": 1.819, "bond_order": 0.65}]}, "the products' complex"], "barrier_at_25_C_kJ_per_mol": {"ωB97M-V": 134.2, "PBE0-D3(BJ)": 110.7, "r²SCAN-D4": 57.3, "LC-ωPBE-D3(BJ)": 163.5, "ωB97M-V in C-PCM": 135.6}}, "other_minima": [{"point": "intermediate 2", "what": "an intermediate with the bond whole, and a new group other than water on the metal", "molecules": "AsGaH₆O₄ + 7 H₂O", "free_energy_at_25_C_kJ_per_mol": {"ωB97M-V": 9.9, "PBE0-D3(BJ)": 1.5, "r²SCAN-D4": -4.4, "LC-ωPBE-D3(BJ)": 9.7, "ωB97M-V in C-PCM": -3.3}, "energy_without_thermal_terms_by_ωB97M-V_kJ_per_mol": -55.9, "centre": "Ga2", "centre's_charge": 1.06, "centre's_neighbours": [{"atoms": "Ga2–As5", "group": "AsH₂, which leaves", "length_ang": 2.423, "bond_order": 0.97, "charge": -0.12}, {"atoms": "Ga2–O1", "group": "OH", "length_ang": 1.863, "bond_order": 0.66, "charge": -0.89, "hydrogen_bonds_accepted": 1, "angle_from_the_leaving_atom": 122}, {"atoms": "Ga2–O3", "group": "OH", "length_ang": 1.886, "bond_order": 0.59, "charge": -0.84, "hydrogen_bonds_accepted": 2, "angle_from_the_leaving_atom": 119}, {"atoms": "Ga2–O7", "group": "OH(O)", "length_ang": 2.021, "bond_order": 0.38, "charge": -0.39, "hydrogen_bonds_accepted": 0, "angle_from_the_leaving_atom": 113}]}], "net_reaction": {"about": "That bond's reaction with the neutral reagent, between separate molecules in the continuum with no explicit water, each at 1 mol/L but for water, which is pure. The form of [OH][Ga]([OH])(<-[OH2])[O][AsH2] that is used has OH(As)(Ga) and OH(Ga) in place of the named form's O(As)(Ga) and OH₂(Ga), since none was found that is clearly lower by ωB97M-V. The path's own products may differ from these, as by taking up water. Against eight measured equilibria, ωB97M-V's net reactions are 28 kJ/mol (109%) too favourable for the four in which HF replaces a borate's OH, and 6 (47%) off on average for the rest.", "smiles": "OO + [OH][Ga]([OH])(<-[OH2])[AsH2] >> O + [OH][Ga]([OH])(<-[OH2])[O][AsH2]", "free_energy_at_25_C_kJ_per_mol": {"ωB97M-V": -310.3, "PBE0-D3(BJ)": -292.1, "r²SCAN-D4": -298.9, "LC-ωPBE-D3(BJ)": -309.0, "CCSD(T)": -316.4, "ωB97M-V in C-PCM": -293.4}, "energy_without_thermal_terms_by_ωB97M-V_kJ_per_mol": -324.6}, "other_saddles_or_held_points": {"about": "These are the structures' own B3LYP-D4 energies, with no thermal terms, above the reactants' complex. None is on the paths above.", "list": [{"between": ["intermediate 2", "intermediate 1"], "is_a_saddle": true, "energy_kJ_per_mol": 52.7, "changing_bonds_ang": ["O–H 1.40", "O–H 1.43", "O–H 1.06", "O–H 1.19", "O–H 1.23", "O–H 1.08"]}, {"between": ["the reactants' complex", "intermediate 2"], "is_a_saddle": true, "energy_kJ_per_mol": 63.2, "changing_bonds_ang": ["Ga–O 3.32", "Ga–O 2.14"]}, {"between": ["the products' complex", "intermediate 2"], "is_a_saddle": true, "energy_kJ_per_mol": 98.2, "changing_bonds_ang": ["Ga–As 2.55", "As–O 2.73", "O–O 1.79"]}]}, "starts_in_the_search": 6726, "doubts": ["Some of these results are doubtful; see the notes after them."], "series": ["Ga(OH)₂(H₂O) bound to an element of group V, in which what changes is the group that leaves", "M(OH)₂(H₂O)–AsH₂, in which what changes is the element M", "Ga(OH)₂(H₂O)–AsH₂ with each etchant"], "structures_ang": {"the separate cluster": ["O 1.204 1.830 0.206", "Ga 0.105 0.478 -0.433", "O -0.895 -0.061 1.330", "O -1.271 1.436 -1.225", "As 0.986 -1.588 -1.354", "H 2.050 1.479 0.519", "H -0.441 -0.756 1.840", "H -1.039 0.674 1.952", "H -1.886 0.853 -1.692", "H 1.527 -2.030 0.004", "H -0.340 -2.316 -1.146"], "the reactants' complex": ["O -1.932 0.810 -1.385", "Ga -0.865 1.549 -0.020", "O 0.862 1.081 -0.826", "O -0.887 0.356 1.451", "As -1.001 3.938 0.387", "O 0.942 -3.349 1.581", "O 1.884 -2.430 0.990", "O 1.531 -0.194 2.408", "O 2.810 1.648 0.867", "O -1.386 -2.262 0.948", "O -0.732 1.280 -3.811", "O -1.601 -1.801 -1.778", "O 1.101 -1.423 -1.475", "H -2.841 1.146 -1.362", "H 1.647 1.316 -0.245", "H -1.463 0.690 2.156", "H 0.598 0.037 2.120", "H -2.480 3.850 0.757", "H -0.555 3.791 1.839", "H 0.050 -2.970 1.304", "H -1.178 1.128 -2.942", "H 1.821 -1.626 1.582", "H 1.517 -0.236 3.376", "H 3.687 1.335 0.595", "H 2.496 0.998 1.542", "H -1.543 -2.272 -0.021", "H -1.242 -1.300 1.151", "H 0.210 1.323 -3.588", "H 1.340 -1.861 -0.625", "H -1.824 -0.831 -1.693", "H -2.098 -2.139 -2.537", "H 0.966 0.103 -1.090", "H 0.167 -1.685 -1.654"], "saddle 1": ["O 0.701 -1.281 -0.246", "Ga 0.531 0.046 -1.620", "O 1.333 -0.629 -3.184", "O 2.991 0.492 -1.048", "As 0.033 2.284 -0.795", "O -1.156 -1.692 -3.099", "O -1.249 -0.410 -2.399", "O -2.821 1.264 1.211", "O 1.295 -0.232 2.146", "O -1.494 -2.124 0.802", "O 2.854 1.873 1.342", "O -2.992 -0.796 -0.557", "O -1.319 -0.401 2.868", "H 1.311 -1.987 -0.508", "H 2.238 -0.928 -3.023", "H 3.337 1.073 -1.742", "H 3.000 1.044 -0.228", "H 1.158 2.967 -1.564", "H -0.998 2.574 -1.883", "H -0.222 -1.651 -3.416", "H -2.353 -0.602 -1.334", "H -2.295 0.751 1.869", "H -2.197 1.924 0.866", "H -0.341 -0.276 2.753", "H 1.138 -0.654 1.251", "H -0.600 -1.864 0.370", "H -1.494 -1.639 1.670", "H 2.257 2.623 1.189", "H 2.273 1.169 1.723", "H -2.273 -1.533 0.149", "H -3.018 0.036 -0.011", "H -1.468 -0.559 3.812", "H 1.841 -0.865 2.637"], "intermediate 1": ["O -1.989 0.423 -0.581", "Ga -0.581 1.481 0.072", "O 0.738 1.354 -1.372", "O -1.840 -3.644 -0.471", "As -1.000 3.702 0.930", "O -0.442 0.097 2.486", "O 0.333 0.279 1.272", "O 2.674 1.462 1.935", "O 3.004 2.427 -0.581", "O -2.268 -1.522 1.243", "O 1.420 -2.048 0.460", "O -1.513 -1.601 -2.378", "O 1.154 -1.094 -2.120", "H -2.783 0.945 -0.769", "H 1.618 1.784 -1.128", "H -1.012 -4.092 -0.239", "H -1.973 -2.965 0.233", "H 0.468 4.091 0.774", "H -1.364 4.233 -0.454", "H -1.116 -0.571 2.197", "H 0.981 -1.227 0.805", "H 1.820 0.986 1.755", "H 3.309 0.768 2.166", "H 2.972 2.130 0.367", "H 2.942 3.395 -0.548", "H -2.298 -0.808 0.546", "H -3.148 -1.529 1.652", "H 0.765 -2.752 0.581", "H 1.333 -1.527 -1.250", "H -1.624 -2.390 -1.800", "H -1.729 -0.842 -1.781", "H 0.936 0.402 -1.685", "H 0.215 -1.347 -2.317"], "saddle 2": ["O -0.702 0.810 0.758", "Ga 0.356 0.571 -0.986", "O -1.150 0.838 -2.053", "O 0.516 -1.378 -0.729", "As 2.317 0.723 -2.666", "O 1.617 1.755 -0.232", "O 1.155 2.466 1.331", "O 1.998 -1.894 1.391", "O -1.755 -2.489 -0.030", "O -0.674 -1.472 2.389", "O -3.270 -0.518 -1.227", "O 3.473 0.342 1.133", "O -3.311 1.346 0.746", "H -0.147 1.545 1.179", "H -0.919 0.791 -2.993", "H 1.117 -1.628 0.037", "H -0.368 -1.832 -0.533", "H 2.663 2.201 -2.748", "H 3.531 0.363 -1.823", "H -1.660 1.098 0.730", "H 0.969 3.358 0.993", "H 2.615 -1.110 1.362", "H 2.561 -2.683 1.375", "H -2.407 -1.843 -0.392", "H -1.602 -2.228 0.905", "H -0.717 -0.612 1.915", "H 0.244 -1.760 2.215", "H -3.921 -0.685 -1.924", "H -2.502 -0.037 -1.657", "H 4.211 0.164 0.530", "H 2.828 0.873 0.590", "H -3.556 2.217 0.397", "H -3.509 0.708 0.018"], "the products' complex": ["O 1.201 -1.378 -1.422", "Ga -0.223 -0.747 -0.440", "O -1.915 -1.004 -1.129", "O -0.110 -1.794 1.185", "As 1.357 1.732 0.885", "O 1.643 0.532 -3.429", "O -0.104 1.054 -0.010", "O 3.439 -1.817 -0.040", "O -3.639 -0.208 0.824", "O 2.203 -1.381 2.324", "O -2.154 -1.373 2.740", "O -0.227 2.285 -2.414", "O -2.365 2.256 0.836", "H 1.407 -0.751 -2.153", "H -2.019 -1.886 -1.516", "H -0.884 -1.663 1.828", "H 0.757 -1.656 1.692", "H 0.762 3.132 1.039", "H 2.155 2.141 -0.358", "H 2.520 0.929 -3.319", "H -1.526 1.834 0.508", "H 3.706 -2.734 -0.203", "H 2.616 -1.678 -0.593", "H -3.109 -0.571 0.069", "H -3.325 0.726 0.875", "H 2.750 -1.574 1.516", "H 2.208 -0.409 2.382", "H -2.784 -0.954 2.088", "H -2.590 -2.187 3.036", "H -0.221 1.894 -1.500", "H 0.111 3.186 -2.305", "H 1.010 1.224 -3.112", "H -2.649 2.838 0.115"], "saddle 3": ["O -2.044 -1.672 -0.012", "Ga -0.774 -0.427 0.524", "O -0.218 0.815 -0.771", "O -2.102 0.988 1.268", "As 0.161 -0.782 2.873", "O 1.442 -2.522 -1.082", "O 0.812 -1.704 0.416", "O -0.496 2.735 2.498", "O 1.476 -0.359 -2.636", "O 2.987 -0.139 0.457", "O -2.443 2.256 -1.130", "O -1.077 -3.694 -1.459", "O 1.511 2.216 0.668", "H -2.913 -1.278 -0.173", "H 0.342 0.409 -1.472", "H -1.574 1.665 1.786", "H -2.454 1.490 0.489", "H 1.651 -0.516 2.790", "H 0.294 -2.288 3.005", "H 0.592 -2.997 -1.251", "H 1.648 -1.142 0.473", "H -0.787 3.655 2.411", "H 0.282 2.651 1.893", "H 1.057 -0.573 -3.482", "H 1.476 -1.215 -2.117", "H 3.366 -0.142 -0.436", "H 2.580 0.754 0.555", "H -1.586 1.757 -1.215", "H -3.049 1.836 -1.758", "H -1.363 -3.602 -2.380", "H -1.521 -2.946 -0.972", "H 1.866 2.987 0.200", "H 0.858 1.786 0.039"], "intermediate 2": ["O -2.444 1.842 -0.378", "Ga -2.171 0.000 -0.441", "O -1.080 -0.303 -1.949", "O -0.079 3.157 -0.295", "As -3.951 -1.562 0.068", "O -0.852 0.214 2.135", "O -0.573 -0.181 0.783", "O 2.801 0.845 0.400", "O 1.172 1.162 -1.828", "O 3.082 -1.745 1.138", "O 0.486 -2.423 0.825", "O 0.903 2.199 1.998", "O -0.061 -2.808 -1.806", "H -3.135 2.089 0.253", "H -1.561 -0.177 -2.780", "H -0.983 2.743 -0.300", "H 2.256 1.312 1.069", "H -2.948 -2.691 0.291", "H -3.950 -1.167 1.543", "H -0.216 0.984 2.225", "H -0.120 -1.147 0.846", "H 2.262 0.902 -0.422", "H 1.539 1.271 -2.717", "H 0.434 2.582 -0.905", "H 0.538 2.670 1.194", "H 3.703 -2.159 0.520", "H 1.462 -2.258 0.917", "H 3.021 -0.794 0.851", "H 0.340 -2.687 -0.121", "H 1.025 2.872 2.685", "H 0.356 0.597 -1.932", "H -0.471 -1.907 -1.915", "H -0.786 -3.434 -1.953"]}, "notes_on_the_results": {"doubts": ["For saddle 3: Its closed shell is unstable: letting the spins polarise lowers PBE0's energy by 0.05 eV in a small basis, but the energies are the closed shell's."]}, "run_times": ["search by a learned potential (OrbMol-v2) plus a model of solvation (33 atoms): 839 s on 32 vCPUs (AMD EPYC).", "convergence of saddles, with the descents to their ends, by B3LYP-D4 in C-PCM water, in PySCF, 7 runs (33 atoms): 551 to 2,700 s each on 16 vCPUs (AMD EPYC, Intel Xeon).", "relaxation of the lowest candidates by B3LYP-D4 in C-PCM water, in PySCF, 7 runs (33 atoms): 81 to 759 s each on 16 vCPUs (AMD EPYC, Intel Xeon).", "search by a learned potential (OrbMol-v2) plus a model of solvation, 8 runs (11 to 33 atoms): 50 to 1,778 s each on 16 vCPUs (AMD EPYC, Intel Xeon).", "vibrations by B3LYP-D4 in C-PCM water, in PySCF, 9 runs (33 atoms): 1,021 to 1,756 s each on 32 vCPUs (AMD EPYC, Intel Xeon).", "def2-TZVPD single points in PySCF, in four functionals in SMD water, and in ωB97M-V also in C-PCM and a vacuum, 10 runs (33 atoms): 857 to 1,933 s each on 8 vCPUs (AMD EPYC, Intel Xeon).", "relaxation of the lowest candidates by B3LYP-D4 in C-PCM water, in PySCF, 5 runs (3 to 12 atoms): 17 to 239 s each on 4 vCPUs (AMD EPYC, Intel Xeon).", "vibrations by B3LYP-D4 in C-PCM water, in PySCF, 3 runs (3 to 11 atoms): 7 to 272 s each on 4 vCPUs (AMD EPYC).", "relaxation of the lowest candidates by B3LYP-D4 in C-PCM water, in PySCF (22 atoms): 221 s on 8 vCPUs (AMD EPYC).", "vibrations by B3LYP-D4 in C-PCM water, in PySCF, 3 runs (12 to 22 atoms): 101 to 332 s each on 16 vCPUs (AMD EPYC, Intel Xeon).", "search by a learned potential (OrbMol-v2) plus a model of solvation, 2 runs (3 to 4 atoms): 10 to 60 s each on 4 vCPUs (AMD EPYC).", "def2-TZVPD single points in PySCF, in four functionals in SMD water, and in ωB97M-V also in C-PCM and a vacuum, 6 runs (3 to 22 atoms): 18 to 389 s each on 4 vCPUs (AMD EPYC, Intel Xeon)."]}